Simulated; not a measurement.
{"formula": "SrIr4Zn8", "space_group": "I4/mmm", "property": "optical response and colour of a metal", "method": {"name": "r²SCAN", "program": "dft", "known_error": "In our tests on 21 metals, its reflectance near 633 nm missed the measured one by 4 percentage points in the median, but by 19 to 28 in copper, TiN and AuAl₂, and in an earlier test by 38 in VN."}, "notes": ["The spectrum is that of independent particles, without local fields or spin–orbit coupling. The free electrons' damping isn't calculated, but taken as 0.1 eV. The transitions between bands are smeared by 0.1 eV, and their lifetimes, which would smooth peaks and dips, are left out.", "A reflectance is a flat surface's at normal incidence, and the colour is that of its mirror reflection in daylight. They and ε are means over polarisations. The film is free-standing and has that mean ε, and the sunlight is AM1.5G. The sphere is far smaller than the wavelength, and a value for a range is a mean over photon energy. The dip is the lowest clear local minimum from 390 to 750 nm, and its place is only rough.", "The lowest plasmon is taken as the first energy at which ε₁ rises through zero with an ε₂ under 2, or under 5 if that zero is sharp. The strongest peak of energy loss can lie far higher. Over 8 eV ε₁ often grazes zero, so the plasmon can be many eV wide, and another zero could have counted. Its energy hasn't been tested against measurement."], "structure": {"cell": {"a": 8.624, "c": 5.571}, "sites": [["Sr", "2a", 0, 0, 0], ["Ir", "8f", 0.25, 0.25, 0.25], ["Zn", "8i", 0.3328, 0, 0], ["Zn", "8j", 0.2646, 0.5, 0]], "relaxed_in": "r²SCAN", "starting_structure": "a calculated one from the Alexandria database"}, "values": {"unscreened_plasma_energy_of_free_electrons_eV": 5.32, "least_unscreened_plasma_energy_over_polarisations_eV": 4.36, "polarisation_of_plasmon_and_onset": "across c", "lowest_plasmon_eV": 13.48, "interband_onset_eV": null, "reflectance_percent": {"450 nm": 37, "550 nm": 44, "633 nm": 53, "650 nm": 55}, "permittivity_at_633_nm": {"ε1": -4.2, "ε2": 9.2}, "dip_in_reflectance": {"wavelength_nm": 450, "reflectance_percent": 37}, "interband_ε2": {"0.5 eV": 54, "0.75 eV": 35, "1 eV": 26, "1.25 eV": 18, "1.5 eV": 12, "2 eV": 8.8, "3 eV": 10, "5 eV": 7.9}, "plasmonic_quality_−ε1/ε2_at_633_nm": 0.45, "colour_CIELAB": {"L*": 73, "a*": 6, "b*": 9, "C*": 10}, "sunlight_absorbed_by_an_opaque_piece_percent": 39, "daylight_through_a_10_nm_film_percent": 45, "width_of_hyperbolic_range_eV": 0.0, "absorption_of_a_small_sphere_in_water_um2_per_um3": {"400 to 700 nm": 24, "700 to 1350 nm": 6.3}, "mean_interband_ε2_from_800_to_2500_nm": 27}, "ground_state": {"method": "r²SCAN", "program": "dft", "energy_above_hull_meV_per_atom": 15, "magnetic_order": "none"}, "notes_on_the_results": {"notes": ["The free electrons' plasma energy is 5.32 eV (5.7 across c and 4.4 along c). The plasmon is given for light polarised across c, where the crystal conducts best. That polarisation's ε₁ first rises through zero at 2.67 eV, but with an ε₂ of 8.4 that is too damped to count as a plasmon. The lowest zero that is sharp, or has little loss, is the plasmon at 13.48 eV.", "Up to 8 eV, the mean ε₂ of the transitions between bands has local peaks of 10 at 3.2 eV and 9.2 at 4.6 eV. For light polarised across c, the ε₂ of the transitions between bands is already over 1 at 0.3 eV, the lowest energy that is looked at, so no onset is given. A clear window, in which it stays under 1 just above the plasmon, is looked for only where the plasmon lies under 5 eV.", "At 633 nm, by axis, ε is −6.2 + 9.0i across c and −0.01 + 9.6i along c. Depending on the polarisation, it reflects 59% across c and 42% along c, a contrast of 18 points by the unrounded values.", "The absorption of a small sphere of it in water has no strong, clear peak between 0.5 and 5 eV, but rises to 56 μm² per μm³ by 5 eV. The sphere's plasmon needs ε₁ near −3.5 and a small ε₂.", "From 4.91 eV to 6.09 eV, ε₁ is negative for one polarisation and positive for another, and that is the widest of several such stretches. But to count as hyperbolic it has to be larger in size than ε₂ in both, and no such range is 0.05 eV wide. Within that stretch it comes nearest at 5.24 eV, where ε is −0.80 + 6.4i across c and 1.4 + 8.4i along c."]}, "run_times": {"this_property": ["r²SCAN single point with independent-particle optics (13 atoms, 320 k-points, 80-point k-mesh for the optics, 177 bands, k·p interpolation between the k-points): 2.1 min on 4 vCPUs (Intel Xeon)."]}}